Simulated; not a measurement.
{"formula": "Ba3NiO4", "space_group": "R-3", "property": "refractive index and optical absorption", "method": {"name": "r²SCAN+U by independent particles, moved to HSE06's gap, without excitons, local fields, phonons or spin–orbit coupling", "program": "dft", "known_error": "We have no test on magnets, and in our tests on 54 other crystals with direct gaps over 1.2 eV, it missed the refractive index measured below the gap by 3% on average."}, "notes": ["Those differ slightly, which adds to the error of any difference between the runs, and can by itself fail a check.", "In a magnet one shift for all transitions is crude, and those within an ion's own shell, which colour many such crystals, are missing.", "The onsets share the error of HSE06's gap. In our tests on 44 magnetic insulators of 3d metals, HSE06 missed the measured gap, mostly an edge of absorption, by 0.7 eV on average, and was usually too wide.", "Coordinates of k are in the reciprocal axes of the conventional cell.", "The remaining notes are on the crystal's structure and ground state.", "In our tests on oxides of divalent Mn or Ni, the gap in r²SCAN with a U was mostly too narrow, by up to 1.8 eV.", "r²SCAN+U can choose the wrong magnetic order, or give one to a crystal that really has none."], "structure": {"cell": {"a": 7.86, "c": 16.626}, "sites": [["Ba", "18f", 0.0028, 0.4162, 0.2515], ["Ni", "6c", 0, 0, 0.2416], ["O", "3a", 0, 0, 0], ["O", "3b", 0, 0, 0.5], ["O", "18f", 0.0011, 0.7665, 0.2512]], "relaxed_in": "r²SCAN+U (U = 2.4 eV on Ni)", "starting_structure": "a calculated one from the Materials Project"}, "values": {"refractive_index_at_long_wavelengths": 1.96, "electronic_permittivity": 3.85, "refractive_index_at_589_nm": 2.01, "refractive_index_at_589_nm_by_polarisation": {"across c": 2.03, "along c": 1.97}, "birefringence_at_long_wavelengths": 0.048, "birefringence_at_589_nm": 0.06, "abbe_number": 25, "onset_of_direct_absorption_at_1_per_μm_eV": 3.68, "onset_above_band_gap_eV": 0.09, "onset_of_direct_absorption_at_10_per_μm_eV": 3.89, "direct_absorption_at_589_nm_per_μm": 0, "efficiency_of_an_ideal_solar_cell_0.5_μm_thick_by_direct_absorption_percent": 0.7}, "ground_state": {"method": "r²SCAN+U", "program": "dft", "energy_above_hull_meV_per_atom": 30, "magnetic_order": "antiferromagnetic"}, "notes_on_the_results": {"notes": ["Every transition is moved up by 1.28 eV, which makes the least direct gap 3.61 eV, as in HSE06. That is also its band gap, to within 0.02 eV.", "The transition across r²SCAN+U's least direct gap, at a point near k = (0, 0, 0.31), is forbidden or nearly so: its Kane energy 2|p|²/m is under 0.01 eV. No transition at that point up to 3.0 eV higher has a mean Kane energy of 1 eV.", "The polarisations' onsets lie close together: their spread, from where one reaches 1 per μm to where all do, is 0.07 eV.", "Up to 11 eV, the mean ε₂, smoothed by 0.1 eV, has peaks of 0.98 at 3.9 eV, 2.5 at 6.2 eV, 3.9 at 7.5 eV and 4.4 at 9.4 eV.", "The mean indices, the absorption, its onsets and the efficiency are from n and k averaged over the three principal polarisations, whose permittivities are the eigenvalues of the complex tensor. The electronic permittivity is the mean of those eigenvalues in the static limit, and so needn't be the mean index squared.", "The remaining notes are on the crystal's structure and ground state.", "The crystal's relaxation began in space group R-3c with 16 atoms in the primitive cell, and didn't keep that symmetry."]}, "run_times": {"this_property": ["HSE06 single point with band energies (16 atoms, 3×3×3 k-mesh, bands at 4 k-points, spin-polarised): 97 s on 16 vCPUs (Intel Xeon).", "PBEsol+U single point (16 atoms, 2×2×2 k-mesh, spin-polarised): 14 s on 4 vCPUs (Intel Xeon).", "PBEsol+U single point (16 atoms, 2×2×2 k-mesh, spin-polarised): 15 s on 16 vCPUs (Intel Xeon).", "HSE06 single point with band energies, 2 runs (16 atoms, 3×3×3 k-mesh, bands at 4 k-points, spin-polarised): 2.5 to 8.8 min each on 16 vCPUs (Intel Xeon).", "PBEsol+U search for the lowest filling of the orbitals (16 atoms, 2×2×2 k-mesh, spin-polarised, light settings): 24 s on 4 vCPUs (Intel Xeon).", "r²SCAN+U single point with independent-particle optics, 2 runs (16 atoms, 162 k-points, spin-polarised): 8.1 min (1 k-point for the optics, 66 empty bands) and 84 min (99 empty bands, k·p interpolation between the k-points) on 4 vCPUs (Intel Xeon).", "Together these used 9.7 vCPU-hours."]}}